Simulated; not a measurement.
{"formula": "Sr3ThTe7", "space_group": "Imm2", "property": "electric field gradients and quadrupole couplings", "method": {"name": "r²SCAN+rVV10", "program": "dft", "known_error": "In our tests on 74 crystals, 83 quadrupole couplings of various elements lay typically 10% from the measured ones, and within 25% four times in five, though small ones can be far off."}, "notes": ["The gradients are for atoms at rest. Vzz is the tensor's principal value of largest size. A coupling is the size of eQVzz/h, for the isotope's tabulated quadrupole moment Q (Stone, IAEA, INDC(NDS)-0833, 2021). A site's number counts its element's sites in the structure's order.", "Spin–orbit coupling is left out, which can move the gradients at and beside Th and Te. In our tests it moved some heavy elements' by next to nothing, and Bi's in Bi₂Se₃ by over half.", "At Th, Te1, Te2, Te3 and Te4, a coarser mesh of k-points may change the gradient by up to a quarter, or by 0.04 × 10²¹ V/m² where it is small.", "We haven't compared a gradient at Th with measurement, so the known error doesn't cover it."], "caution": "Some of these results are doubtful; see the notes after them.", "values": {"sites": {"Sr1": {"Vzz_1e21_V_per_m2": 1.76, "asymmetry": 0.33, "Vzz_axis": "along a", "isotope": "87Sr", "quadrupole_coupling_size_MHz": 13.0, "highest_NQR_line_MHz": 2.15}, "Sr2": {"Vzz_1e21_V_per_m2": -1.21, "asymmetry": 0.84, "Vzz_axis": "at 57° to its shortest bond (to Te)", "isotope": "87Sr", "quadrupole_coupling_size_MHz": 8.89, "highest_NQR_line_MHz": 1.39}, "Th": {"Vzz_1e21_V_per_m2": 9.47, "asymmetry": 0.51, "isotope": "229Th", "quadrupole_coupling_size_MHz": 712, "highest_NQR_line_MHz": 204}, "Te1": {"Vzz_1e21_V_per_m2": -7.07, "asymmetry": 0.43}, "Te2": {"Vzz_1e21_V_per_m2": 71.2, "asymmetry": 0.16}, "Te3": {"Vzz_1e21_V_per_m2": -6.19, "asymmetry": 0.29}, "Te4": {"Vzz_1e21_V_per_m2": 71.7, "asymmetry": 0.05}}}, "structure": {"cell": {"a": 6.108, "b": 12.793, "c": 9.945}, "sites": [["Sr", "2a", 0, 0, 0], ["Sr", "4d", 0, 0.2661, 0.2873], ["Th", "2b", 0, 0.5, 0.9072], ["Te", "2a", 0, 0, 0.3333], ["Te", "4c", 0.2563, 0, 0.6993], ["Te", "4d", 0, 0.2576, 0.9467], ["Te", "4d", 0, 0.393, 0.6042]], "relaxed_in": "r²SCAN+rVV10", "starting_structure": "a guess, made by putting other elements into a structure that a learned potential had relaxed, and scaling its cell"}, "ground_state": {"method": "r²SCAN+rVV10", "program": "dft", "energy_above_hull_meV_per_atom": 77, "magnetic_order": "none"}, "notes_on_the_results": {"notes": ["Where the asymmetry is near 1, Vzz's sign and axis say little."]}, "run_times": {"this_property": ["r²SCAN+rVV10 single point with electric field gradients, 2 runs (11 atoms): 45 s (540 k-points) and 46 s (256 k-points) on 16 vCPUs (Intel Xeon)."]}}